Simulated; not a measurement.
{"formula": "La3ZnN", "space_group": "R-3c", "property": "optical response and colour of a metal", "method": {"name": "r²SCAN+rVV10", "program": "dft", "known_error": "In our tests on 21 metals, its reflectance near 633 nm missed the measured one by 4 percentage points in the median, but by 19 to 28 in copper, TiN and AuAl₂, and in an earlier test by 38 in VN."}, "notes": ["The spectrum is that of independent particles, without local fields or spin–orbit coupling. The free electrons' damping isn't calculated, but taken as 0.1 eV. The transitions between bands are smeared by 0.1 eV, and their lifetimes, which would smooth peaks and dips, are left out.", "A reflectance is a flat surface's at normal incidence, and the colour is that of its mirror reflection in daylight. They and ε are means over polarisations. The film is free-standing and has that mean ε, and the sunlight is AM1.5G. The sphere is far smaller than the wavelength, and a value for a range is a mean over photon energy. The dip is the lowest clear local minimum from 390 to 750 nm, and its place is only rough.", "r²SCAN+rVV10 misplaces the f levels of La, so the transitions from or to them are unreliable."], "caution": "Some of these results are doubtful; see the notes after them.", "values": {"unscreened_plasma_energy_of_free_electrons_eV": null, "polarisation_of_plasmon_and_onset": "none, as they are those of the mean ε", "lowest_plasmon_eV": null, "interband_onset_eV": null, "reflectance_percent": {"450 nm": 53, "550 nm": 55, "633 nm": 55, "650 nm": 54}, "permittivity_at_633_nm": {"ε1": -2.1, "ε2": 18}, "dip_in_reflectance": {"wavelength_nm": 580, "reflectance_percent": 53}, "interband_ε2": {"0.5 eV": 56, "0.75 eV": 40, "1 eV": 37, "1.25 eV": 28, "1.5 eV": 21, "2 eV": 18, "3 eV": 6.9, "5 eV": 5.6}, "plasmonic_quality_−ε1/ε2_at_633_nm": 0.12, "colour_CIELAB": {"L*": 79, "a*": -4, "b*": 3, "C*": 5}, "sunlight_absorbed_by_an_opaque_piece_percent": 44, "daylight_through_a_10_nm_film_percent": 27, "width_of_hyperbolic_range_eV": 0.0, "absorption_of_a_small_sphere_in_water_um2_per_um3": {"400 to 700 nm": 24, "700 to 1350 nm": 5.8}, "mean_interband_ε2_from_800_to_2500_nm": 34}, "structure": {"cell": {"a": 7.103, "c": 17.505}, "sites": [["La", "18e", 0.4289, 0, 0.25], ["Zn", "6a", 0, 0, 0.25], ["N", "6b", 0, 0, 0]], "relaxed_in": "r²SCAN+rVV10", "starting_structure": "a calculated one from the Alexandria database"}, "ground_state": {"method": "r²SCAN+rVV10", "program": "dft", "energy_above_hull_meV_per_atom": 0, "magnetic_order": "none"}, "notes_on_the_results": {"notes": ["In this method it is a semimetal, whose few free carriers depend on how the Fermi level is smeared. Their plasma energy comes out about 1.4 eV (1.3 across c and 1.5 along c), which is too rough to count as a value, and the plasmon gets none either.", "The mean ε₂ of the transitions between bands is already over 1 at 0.3 eV, the lowest energy that is looked at, so no onset is given.", "At 633 nm, depending on the polarisation, it reflects 56% across c and 52% along c, a contrast of 4 points.", "The absorption of a small sphere of it in water has no strong, clear peak between 0.5 and 5 eV, but rises to 68 μm² per μm³ by 5 eV. The sphere's plasmon needs ε₁ near −3.5 and a small ε₂.", "From 4.01 eV to 5.03 eV, ε₁ is negative for one polarisation and positive for another, and that is the widest of several such stretches. But to count as hyperbolic it has to be larger in size than ε₂ in both, and no such range is 0.05 eV wide. Within that stretch it comes nearest at 4.51 eV, where ε is −0.48 + 6.0i across c and 0.60 + 6.9i along c."]}, "run_times": {"this_property": ["r²SCAN+rVV10 single point with independent-particle optics (10 atoms, 6×6×6 k-mesh, 194 bands, k·p interpolation between the k-points): 1.8 min on 4 vCPUs (AMD EPYC)."]}}